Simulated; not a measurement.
{"formula": "TlVF2", "space_group": "R-3m", "property": "band gap", "method": {"name": "HSE06, without phonons or spin–orbit coupling", "program": "dft", "known_error": "In our tests HSE06 left no gap in two magnets that are measured to have one of about 1 eV or more."}, "notes": ["The calculation keeps the crystal's symmetry, so it could miss a gap that needs orbitals or charges to order, or atoms to pair.", "The remaining notes are on the crystal's structure and ground state.", "r²SCAN+U+rVV10 can choose the wrong magnetic order, or give one to a crystal that really has none."], "caution": "The crystal's structure or ground state is in some doubt; see the notes after the results.", "structure": {"cell": {"a": 3.263, "c": 24.228}, "sites": [["Tl", "3a", 0, 0, 0], ["V", "3b", 0, 0, 0.5], ["F", "6c", 0, 0, 0.1282]], "relaxed_in": "r²SCAN+U+rVV10 (U = 1 eV on V)", "starting_structure": "a calculated one from the Alexandria database"}, "values": {"band_gap_eV": 0.0, "sizes_of_the_largest_moments_within_atomic_spheres_μB": {"V": 2.29}}, "ground_state": {"method": "r²SCAN+U+rVV10", "program": "dft", "energy_above_hull_meV_per_atom": 195, "band_gap_eV": 0.0, "band_gap_with_spin_orbit_eV": 0.0, "magnetic_order": "antiferromagnetic", "kind_of_order_is_decided_in_this_method": false}, "notes_on_the_results": {"notes": ["The remaining notes are on the crystal's structure and ground state.", "The crystal's strongest bonds, judged by their lengths, formed layers before its relaxation, and now form a three-dimensional network.", "The magnetic order is undecided, since the lowest states are too close to rank with confidence.", "In its magnetic order, a distortion strains the crystal by up to 0.7% and shifts atoms by up to 0.01 Å, which is averaged out in the structure that is given.", "The crystal comes out as a metal with its U, which suits insulators: a U favours moments, and an order of charges or orbitals that would open a gap can be missed."]}, "run_times": {"this_property": ["HSE06 single point with band energies, 2 runs (8 atoms, 96 k-points, bands at 6 k-points, spin-polarised): 54 to 73 s each on 16 vCPUs (Intel Xeon).", "PBEsol+U single point, 2 runs (8 atoms, 18 k-points, spin-polarised): 5 s each on 4 vCPUs (Intel Xeon).", "PBEsol+U search for the lowest filling of the orbitals (8 atoms, 18 k-points, spin-polarised, light settings): 4 s on 4 vCPUs (Intel Xeon).", "Together these used 35 vCPU-minutes."]}}